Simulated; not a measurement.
{"formula": "V6MnFe", "space_group": "Pm-3", "property": "optical response and colour of a metal", "method": {"name": "r²SCAN", "program": "dft", "known_error": "In our tests on 21 metals, its reflectance near 633 nm missed the measured one by 4 percentage points in the median, but by 19 to 28 in copper, TiN and AuAl₂, and in an earlier test by 38 in VN."}, "notes": ["The spectrum is that of independent particles, without local fields or spin–orbit coupling. The free electrons' damping isn't calculated, but taken as 0.1 eV. The transitions between bands are smeared by 0.1 eV, and their lifetimes, which would smooth peaks and dips, are left out.", "A reflectance is a flat surface's at normal incidence, and the colour is that of its mirror reflection in daylight. They and ε are means over polarisations. The film is free-standing and has that mean ε, and the sunlight is AM1.5G. The sphere is far smaller than the wavelength, and a value for a range is a mean over photon energy. The dip is the lowest clear local minimum from 390 to 750 nm, and its place is only rough.", "These are the figures of the magnetic order that is given, and can change much with that order. The plasma energy and colour can be far off if the moments are false.", "The lowest plasmon is taken as the first energy at which ε₁ rises through zero with an ε₂ under 2, or under 5 if that zero is sharp. The strongest peak of energy loss can lie far higher. Over 8 eV ε₁ often grazes zero, so the plasmon can be many eV wide, and another zero could have counted. Its energy hasn't been tested against measurement.", "The remaining notes are on the crystal's structure and ground state.", "r²SCAN puts the magnetic metals Cr, Fe and Co too low in energy beside many of their compounds, so one that has been made can seem unstable, most of all where that element is among its competing phases.", "r²SCAN can give a metal moments that are too large, or that the real one lacks, and can choose the wrong order."], "values": {"unscreened_plasma_energy_of_free_electrons_eV": 3.52, "lowest_plasmon_eV": 11.19, "interband_onset_eV": null, "reflectance_percent": {"450 nm": 55, "550 nm": 65, "633 nm": 67, "650 nm": 67}, "permittivity_at_633_nm": {"ε1": -8.8, "ε2": 35}, "dip_in_reflectance": {"wavelength_nm": 410, "reflectance_percent": 52}, "interband_ε2": {"0.5 eV": 115, "0.75 eV": 68, "1 eV": 55, "1.25 eV": 57, "1.5 eV": 53, "2 eV": 34, "3 eV": 18, "5 eV": 9.3}, "plasmonic_quality_−ε1/ε2_at_633_nm": 0.25, "colour_CIELAB": {"L*": 85, "a*": -2, "b*": 8, "C*": 8}, "sunlight_absorbed_by_an_opaque_piece_percent": 34, "daylight_through_a_10_nm_film_percent": 14, "absorption_of_a_small_sphere_in_water_um2_per_um3": {"400 to 700 nm": 12, "700 to 1350 nm": 2.7}, "mean_interband_ε2_from_800_to_2500_nm": 66}, "structure": {"cell": {"a": 4.684}, "sites": [["V", "6f", 0.2514, 0, 0.5], ["Mn", "1a", 0, 0, 0], ["Fe", "1b", 0.5, 0.5, 0.5]], "relaxed_in": "r²SCAN", "starting_structure": "a guess, made by putting other elements into another crystal's structure, and relaxing or resizing it with learned potentials"}, "ground_state": {"method": "r²SCAN", "program": "dft", "energy_above_hull_meV_per_atom": 41, "magnetic_order": "ferrimagnetic"}, "notes_on_the_results": {"notes": ["The mean ε₁ first rises through zero at 0.41 eV, but with an ε₂ of 132 that is too damped to count as a plasmon. The lowest zero that is sharp, or has little loss, is the plasmon at 11.19 eV.", "Up to 8 eV, the mean ε₂ of the transitions between bands has local peaks of 21 at 4.0 eV and 4.7 at 7.3 eV. It is already over 1 at 0.3 eV, the lowest energy that is looked at, so no onset is given. A clear window, in which it stays under 1 just above the plasmon, is looked for only where the plasmon lies under 5 eV.", "The absorption of a small sphere of it in water has no strong, clear peak between 0.5 and 5 eV, but rises to 43 μm² per μm³ by 5 eV. The sphere's plasmon needs ε₁ near −3.5 and a small ε₂.", "The remaining notes are on the crystal's structure and ground state.", "Another structure of this formula, one from OQMD in space group P4/mmm, lies 8 meV per atom below the crystal."]}, "run_times": {"this_property": ["r²SCAN single point with independent-particle optics (8 atoms, 864 k-points, 130 bands, k·p interpolation between the k-points, spin-polarised): 1.8 min on 4 vCPUs (Intel Xeon)."]}}